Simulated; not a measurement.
{"formula": "Ti5NiRu4", "space_group": "P4/mmm", "property": "magnetic ground state among collinear orders", "method": {"name": "r²SCAN", "program": "dft", "known_error": "On metals of V to Ni other than oxides and halides in our tests, it told rightly whether a magnet has a net moment or is an antiferromagnet in 82 of 96, made strong magnets' net moments 14% too large on average, and gave moments to 13 of 22 that have no magnetic order. Its competing phases and elements may have used any of our builds. Put on one zero, their energies agreed within 0.13 meV per atom in nine of ten, but about one magnetic run in fifty ended in another state."}, "notes": ["The moments are spins alone, and a site's is that within a sphere whose radius is about 0.4 of its atom's shortest bond.", "Plain r²SCAN's moments in the antiferromagnetic metals that we tested were about right where the measured ones are large, but 1 to 2 μB too high where those are about 2 μB or less. Plain r²SCAN also gives moments, small or large, to many metals that have no magnetic order."], "caution": "Some of these results are doubtful; see the notes after them.", "structure": {"cell": {"a": 3.067, "c": 15.119}, "sites": [["Ti", "1a", 0, 0, 0], ["Ti", "2g", 0, 0, 0.2024], ["Ti", "2g", 0, 0, 0.4036], ["Ni", "1d", 0.5, 0.5, 0.5], ["Ru", "2h", 0.5, 0.5, 0.1014], ["Ru", "2h", 0.5, 0.5, 0.3046]], "relaxed_in": "r²SCAN", "starting_structure": "a calculated one from the Alexandria database"}, "values": {"magnetic_order": "antiferromagnetic", "kind_of_order_is_decided_in_this_method": true, "net_moment_μB_per_formula_unit": 0.0, "site_moments_μB": {"Ni": [0.69, -0.69]}, "list_of_orders": [{"order": "the ground state's order (spins opposed in all of the Ni–Ni pairs at 3.07 Å)", "energy_meV_per_magnetic_atom": -42}, {"order": "parallel spins (0.2 μB on Ti and 0.5 μB on Ni)", "energy_meV_per_magnetic_atom": 0}, {"order": "spins opposed in none of the Ni–Ni pairs at 3.07 Å and all of the Ti3–Ti3 pairs at 12.20 Å (0.2 μB on Ti and 0.5 μB on Ni)", "energy_meV_per_magnetic_atom": 2.5}]}, "ground_state": {"method": "r²SCAN", "program": "dft", "energy_above_hull_meV_per_atom": 17}, "notes_on_the_results": {"notes": ["By their coarse meshes of k-points, the list's energies can be several meV off.", "Spins are opposed in all of the Ni–Ni pairs at 3.07 Å and in none at 4.34 Å. The spins form alternating (110) layers, 2.2 Å apart.", "This is the lowest state found from 14 collinear starts. The list's distances and energies, per Ni, are from rougher runs with fewer k-points, on the structure relaxed from parallel spins. With the full k-points, and relaxed only where that promised a gain, this state lies 47 meV per Ni below parallel spins. Relaxing this order promised next to no gain, so its structure is the one to which the parallel start relaxed. The list leaves out further states, from +3.0 up."]}}